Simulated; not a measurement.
{"formula": "Ag5SF5", "space_group": "C2/m", "property": "electric field gradients and quadrupole couplings", "method": {"name": "r²SCAN", "program": "dft", "known_error": "In our tests on 74 crystals, 83 quadrupole couplings of various elements lay typically 10% from the measured ones, and within 25% four times in five, though small ones can be far off."}, "notes": ["The gradients are for atoms at rest. Vzz is the tensor's principal value of largest size. A coupling is the size of eQVzz/h, for the isotope's tabulated quadrupole moment Q (Stone, IAEA, INDC(NDS)-0833, 2021). A site's number counts its element's sites in the structure's order."], "caution": "Some of these results are doubtful; see the notes after them.", "values": {"sites": {"Ag1": {"Vzz_1e21_V_per_m2": -8.47, "asymmetry": 0.84}, "Ag2": {"Vzz_1e21_V_per_m2": 4.45, "asymmetry": 0.29}, "Ag3": {"Vzz_1e21_V_per_m2": 7.04, "asymmetry": 0.04}, "S": {"Vzz_1e21_V_per_m2": -7.65, "asymmetry": 0.64, "Vzz_axis": "along b (towards a neighbouring Ag)", "isotope": "33S", "quadrupole_coupling_size_MHz": 12.8, "highest_NQR_line_MHz": 6.83}, "F1": {"Vzz_1e21_V_per_m2": -9.64, "asymmetry": 0.76}, "F2": {"Vzz_1e21_V_per_m2": -3.14, "asymmetry": 0.1}, "F3": {"Vzz_1e21_V_per_m2": 2.83, "asymmetry": 0.03}}}, "structure": {"cell": {"a": 10.863, "b": 4.87, "c": 7.015, "beta": 107.76}, "sites": [["Ag", "2a", 0, 0, 0], ["Ag", "4i", 0.3425, 0, 0.6693], ["Ag", "4i", 0.3436, 0, 0.1801], ["S", "2b", 0, 0.5, 0], ["F", "2d", 0, 0.5, 0.5], ["F", "4i", 0.1851, 0, 0.8506], ["F", "4i", 0.2055, 0, 0.3568]], "relaxed_in": "r²SCAN", "starting_structure": "a calculated one from the Alexandria database"}, "ground_state": {"method": "r²SCAN", "program": "dft", "energy_above_hull_meV_per_atom": 57, "magnetic_order": "none"}, "notes_on_the_results": {"notes": ["By Löwdin's projections, S's p orbital along the axis of Vzz holds 1.69 electrons, and the two across it 1.50 each on average. These counts move charge from anions to cations, so they compare only between sites with like neighbours, and to about 0.03 electron. In our tests an imbalance of under 0.2 electron followed the gradient poorly.", "At Ag1, Ag2, Ag3, F1, F2 and F3, a coarser mesh of k-points may change the gradient by up to a quarter, or by 0.04 × 10²¹ V/m² where it is small.", "Where the asymmetry is near 1, Vzz's sign and axis say little."]}, "run_times": {"this_property": ["r²SCAN single point with electric field gradients, 2 runs (11 atoms): 11 s (480 k-points) and 20 s (972 k-points) on 16 vCPUs (AMD EPYC).", "r²SCAN single point (11 atoms, 480 k-points): 14 s on 16 vCPUs (AMD EPYC).", "Together these used 12 vCPU-minutes."]}}